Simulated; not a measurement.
{"material": "amorphous SiO₂/largely crystalline HfO₂ with an oxide layer of 75% Ce and 25% Nb", "family": "dipole layers between amorphous silica and largely crystalline hafnia", "design": {"dopant": "Nb", "codopant": "Ce", "share": 75}, "added_cations_1e14_per_cm2": {"Ce": 5.44, "Nb": 1.81}, "method": "Learned potentials made this structure. NEP89 quenched the two films, and PET-MAD relaxed them, and then, with every mass set to 25 u, melted the middle of the stack at 5000 K, held it at 3200 K for 4.5 ps, cooled it to 1400 K in 9 ps and then to 100 K, and relaxed it. r²SCAN at 500 eV (PAW, Γ point, dipole correction) then relaxed it for up to 12 steps, towards 0.12 eV/Å. Atoms tagged 0 stayed where the potentials put them, and those tagged 2 moved as one body. The undoped stacks' and crystalline oxides' values were calculated beforehand in the DFT code, with the same PAW files. A threshold shift is the vacuum step of a blank, which is the same stack with a layer of HfO₂, less this stack's.", "check_against_measurements": "This method missed its check: for six elements, differences between mean shifts were 0.32 V off, where 0.25 was allowed and predicting no change gives 0.44. That supports a large change's direction, and not its size. The other quantities are unchecked. No measured shift was compared for Ce. No measured shift was compared for Nb.", "limits": "There is no silicon channel, gate metal or fixed charge, and the layer was put at the interface by hand. The potentials have no explicit long-range electrostatics. PET-MAD's energies favour large dipoles more than r²SCAN's do, so it probably exaggerates differences between layers. The slab's free faces can set its gap. The melt's height is fixed by an assumed volume for each oxide, which the added thickness mostly repeats.", "note": "This is one small glass. Its step scatters from glass to glass by 0.6 to 1.2 V, depending on the layer, so only the mean of many is a prediction. A state's shares are as the DFT code divides it among the atoms, and another division would give other shares.", "zero_of_the_shifts": "The blank only adds HfO₂ to HfO₂, which should shift nothing, yet its vacuum step lies 0.26 ± 0.05 V from that of the stack with no layer, for an unknown cause. So the zero of these shifts is unsure by about that much, and those from the blank were mostly more negative than the measured ones.", "threshold_shift_of_all_cells_V": {"mean": -0.548, "standard_error": 0.058, "cells": 121, "mean_from_the_stack_with_no_layer": -0.285}, "r2SCAN": {"vacuum_step_hafnia_less_silica_eV": 0.32, "slab_gap_eV": 1.041, "highest_filled_state_shares": {"Si": 0.0, "O": 0.93, "Hf": 0.05, "Ce": 0.0, "Nb": 0.02}, "lowest_empty_state_shares": {"Si": 0.0, "O": 0.03, "Hf": 0.0, "Ce": 0.96, "Nb": 0.0}, "threshold_shift_V": -1.936, "largest_force_left_eV_per_angstrom": 0.065, "dopants": {"Ce": {"effective_coordination_number": 4.5, "oxygen_bond_angstrom": 2.22, "share_of_its_oxygens_on_Si": 0.36, "share_of_its_oxygens_on_Hf": 0.71}, "Nb": {"effective_coordination_number": 4.29, "oxygen_bond_angstrom": 1.908, "share_of_its_oxygens_on_Si": 0.0, "share_of_its_oxygens_on_Hf": 1.0}}, "Si_O_Si_bridges": 41, "oxygens_on_one_Si": 13, "O_O_bonds": 0}, "structure_from_the_learned_potentials": {"cell_angstrom": [10.5, 10.5, 30.0], "elements": "Si O Si O O O O O O Si O O O O Si Si O Si O Si O O O O Si O Si Si O O Si O O Si Si Si O O O Si O Si O O O Si Si Si Si O O O O O O O O O O O Si Si O O Si O O Si O O O O Hf O O O O O O O O O O O Hf Hf Hf O Hf O O O O O Hf Hf O O Hf O Hf O O O Hf O O O O Hf Hf O O Hf O O O O Hf Hf O O Hf Hf O O Hf O O Hf O O O Hf Hf O O O Hf O Hf O Hf O Ce O O O O Nb O O O O O O O O Ce Nb Ce O O O Ce O O Ce Ce", "tags": "1110101011001010111000011000011000001001101011011110011011100010000111001111212221121112122211122121222212112221222121112112111221111221122122221111111111111111111111111", "positions_angstrom": [[5.95, 10.032, 11.014], [0.053, 1.178, 10.69], [2.437, 8.76, 11.801], [9.895, 1.526, 6.418], [7.175, 1.346, 13.274], [2.95, 8.216, 5.696], [3.714, 8.424, 12.692], [3.954, 6.67, 9.121], [0.588, 1.657, 13.345], [0.249, 0.553, 12.212], [7.539, 0.433, 5.65], [5.524, 9.154, 5.621], [1.374, 7.499, 12.005], [8.316, 4.594, 8.062], [7.86, 10.382, 13.208], [4.426, 3.384, 8.944], [3.66, 2.852, 12.77], [7.257, 4.117, 9.154], [2.394, 2.152, 10.601], [0.412, 2.685, 6.961], [1.203, 8.597, 7.607], [1.874, 0.763, 8.585], [1.94, 2.366, 6.545], [7.571, 3.787, 10.611], [9.132, 5.542, 12.906], [10.326, 4.081, 6.396], [7.068, 9.426, 6.091], [8.041, 10.284, 8.691], [0.317, 2.795, 8.59], [5.36, 8.697, 10.289], [3.827, 2.072, 11.372], [9.375, 7.399, 7.641], [2.1, 6.208, 7.19], [9.219, 7.242, 6.024], [4.06, 9.236, 6.35], [2.875, 1.327, 7.395], [0.206, 8.603, 14.438], [3.12, 4.274, 8.615], [8.546, 5.795, 5.699], [0.497, 1.648, 15.003], [6.668, 9.494, 12.39], [1.636, 7.568, 6.417], [7.582, 6.069, 12.874], [5.764, 4.244, 8.59], [8.925, 3.944, 13.214], [3.572, 4.371, 13.578], [8.265, 1.59, 6.526], [4.089, 8.279, 9.37], [0.529, 6.78, 10.807], [4.759, 3.06, 10.474], [7.284, 10.415, 10.118], [0.289, 7.352, 5.491], [3.415, 0.221, 6.352], [9.89, 5.877, 11.479], [2.791, 8.791, 10.188], [9.588, 9.929, 8.355], [4.88, 0.453, 15.817], [4.743, 0.657, 11.29], [9.308, 10.337, 12.471], [7.849, 1.303, 8.105], [10.303, 8.498, 8.405], [2.657, 5.803, 8.665], [1.48, 5.946, 9.778], [7.112, 9.356, 7.723], [8.732, 4.411, 6.518], [4.313, 8.902, 7.902], [8.168, 8.371, 5.49], [1.12, 1.761, 9.641], [1.564, 10.091, 12.108], [10.394, 8.005, 9.93], [4.19, 2.051, 8.041], [7.878, 3.098, 6.025], [2.484, 4.618, 20.061], [1.899, 7.208, 19.139], [0.759, 5.41, 20.906], [2.612, 4.725, 18.119], [0.776, 4.198, 24.509], [0.901, 3.127, 19.84], [4.278, 4.198, 24.509], [0.777, 9.447, 24.51], [9.529, 1.789, 22.5], [9.925, 5.12, 18.32], [3.459, 2.831, 20.056], [7.778, 9.446, 24.509], [9.595, 4.427, 20.174], [5.994, 6.212, 20.225], [3.021, 3.334, 16.826], [4.279, 9.446, 24.51], [2.387, 8.842, 20.51], [6.028, 9.764, 22.69], [6.026, 1.791, 22.5], [9.529, 9.763, 22.689], [0.457, 8.52, 20.866], [7.809, 5.272, 16.449], [1.394, 7.034, 14.525], [2.527, 8.296, 24.08], [4.274, 7.006, 24.447], [4.456, 0.421, 20.923], [9.529, 3.047, 24.082], [6.046, 6.152, 18.24], [4.278, 5.631, 22.979], [7.78, 4.197, 24.51], [7.78, 7.005, 24.45], [4.279, 1.757, 24.457], [9.048, 8.374, 20.782], [2.528, 4.516, 22.691], [6.228, 1.124, 19.213], [9.461, 1.256, 15.39], [9.529, 4.511, 22.687], [6.028, 3.046, 24.083], [9.529, 8.296, 24.081], [4.954, 3.094, 17.255], [0.778, 7.005, 24.454], [4.28, 0.384, 22.984], [2.522, 7.042, 22.496], [4.179, 5.493, 20.86], [0.779, 1.756, 24.456], [9.345, 7.617, 18.988], [5.686, 9.586, 19.884], [8.347, 1.154, 18.95], [2.53, 1.794, 22.502], [1.269, 0.331, 15.57], [6.496, 4.161, 17.656], [2.528, 3.048, 24.084], [0.839, 6.219, 16.339], [10.352, 0.94, 18.57], [9.817, 9.653, 15.841], [6.029, 4.514, 22.692], [6.029, 7.04, 22.498], [5.302, 2.335, 20.457], [10.068, 5.968, 14.148], [6.646, 3.271, 14.995], [6.148, 4.038, 19.674], [7.779, 0.381, 22.982], [0.778, 5.633, 22.98], [7.948, 5.665, 20.846], [0.674, 8.873, 17.288], [7.778, 1.755, 24.452], [0.78, 0.384, 22.983], [8.048, 10.253, 20.606], [7.78, 5.631, 22.98], [9.531, 7.039, 22.498], [6.028, 8.296, 24.08], [2.529, 9.768, 22.693], [6.764, 1.211, 15.853], [3.678, 3.904, 15.088], [8.949, 7.829, 16.42], [2.611, 9.968, 18.894], [2.4, 5.47, 13.49], [0.444, 7.195, 18.009], [6.997, 8.012, 19.976], [7.911, 9.761, 14.688], [5.405, 9.144, 17.967], [8.055, 10.264, 17.346], [7.835, 2.62, 17.479], [2.803, 8.143, 15.538], [0.964, 3.059, 15.692], [4.98, 5.073, 13.064], [3.11, 9.839, 16.686], [1.475, 1.365, 19.314], [6.846, 3.584, 13.002], [5.912, 7.532, 15.24], [1.29, 0.351, 20.865], [2.504, 1.595, 17.645], [5.612, 7.285, 13.398], [4.356, 8.202, 20.459], [8.618, 2.756, 20.089], [7.147, 7.953, 17.267], [9.65, 4.602, 16.105]]}, "structure_after_r2SCAN": {"cell_angstrom": [10.5, 10.5, 30.0], "elements": "Si O Si O O O O O O Si O O O O Si Si O Si O Si O O O O Si O Si Si O O Si O O Si Si Si O O O Si O Si O O O Si Si Si Si O O O O O O O O O O O Si Si O O Si O O Si O O O O Hf O O O O O O O O O O O Hf Hf Hf O Hf O O O O O Hf Hf O O Hf O Hf O O O Hf O O O O Hf Hf O O Hf O O O O Hf Hf O O Hf Hf O O Hf O O Hf O O O Hf Hf O O O Hf O Hf O Hf O Ce O O O O Nb O O O O O O O O Ce Nb Ce O O O Ce O O Ce Ce", "tags": "1110101011001010111000011000011000001001101011011110011011100010000111001111212221121112122211122121222212112221222121112112111221111221122122221111111111111111111111111", "positions_angstrom": [[5.981, 9.948, 10.994], [0.055, 1.119, 10.645], [2.479, 8.679, 11.731], [9.895, 1.526, 6.418], [7.283, 1.132, 13.291], [2.95, 8.216, 5.696], [3.811, 8.355, 12.536], [3.954, 6.67, 9.121], [0.624, 1.506, 13.263], [0.272, 0.421, 12.125], [7.539, 0.433, 5.65], [5.524, 9.154, 5.621], [1.462, 7.378, 11.93], [8.316, 4.594, 8.062], [7.942, 10.165, 13.142], [4.426, 3.384, 8.944], [3.798, 2.677, 12.792], [7.258, 4.132, 9.169], [2.406, 2.112, 10.62], [0.412, 2.685, 6.961], [1.203, 8.597, 7.607], [1.874, 0.763, 8.585], [1.94, 2.366, 6.545], [7.56, 3.777, 10.62], [9.124, 5.441, 12.835], [10.326, 4.081, 6.396], [7.068, 9.426, 6.091], [8.041, 10.284, 8.691], [0.317, 2.795, 8.59], [5.415, 8.642, 10.22], [3.864, 1.979, 11.344], [9.375, 7.399, 7.641], [2.1, 6.208, 7.19], [9.219, 7.242, 6.024], [4.06, 9.236, 6.35], [2.875, 1.327, 7.395], [0.38, 8.351, 14.235], [3.12, 4.274, 8.615], [8.546, 5.795, 5.699], [0.67, 1.301, 14.907], [6.705, 9.34, 12.329], [1.636, 7.568, 6.417], [7.606, 6.013, 12.875], [5.764, 4.244, 8.59], [8.933, 3.834, 13.142], [3.662, 4.22, 13.516], [8.265, 1.59, 6.526], [4.111, 8.266, 9.353], [0.519, 6.733, 10.765], [4.757, 3.013, 10.461], [7.301, 10.405, 10.12], [0.289, 7.352, 5.491], [3.415, 0.221, 6.352], [9.866, 5.832, 11.412], [2.8, 8.787, 10.121], [9.588, 9.929, 8.355], [4.994, -0.058, 15.518], [4.787, 0.581, 11.244], [9.359, 10.147, 12.347], [7.849, 1.303, 8.105], [10.303, 8.498, 8.405], [2.657, 5.803, 8.665], [1.441, 5.901, 9.722], [7.112, 9.356, 7.723], [8.732, 4.411, 6.518], [4.313, 8.902, 7.902], [8.168, 8.371, 5.49], [1.126, 1.757, 9.641], [1.596, 9.99, 12.023], [10.403, 7.996, 9.928], [4.19, 2.051, 8.041], [7.878, 3.098, 6.025], [2.7, 4.014, 19.932], [2.156, 6.788, 18.835], [0.984, 4.912, 20.663], [2.851, 4.238, 18.008], [0.995, 3.635, 24.268], [1.094, 2.602, 19.655], [4.496, 3.635, 24.268], [0.996, 8.884, 24.269], [9.748, 1.226, 22.259], [10.191, 4.698, 18.078], [3.646, 2.216, 19.821], [7.996, 8.883, 24.268], [9.824, 3.954, 19.923], [6.19, 5.658, 19.986], [3.177, 2.915, 16.661], [4.497, 8.883, 24.268], [2.62, 8.341, 20.291], [6.247, 9.201, 22.449], [6.245, 1.228, 22.259], [9.747, 9.2, 22.448], [0.677, 7.951, 20.582], [8.028, 4.899, 16.323], [1.535, 6.769, 14.327], [2.745, 7.733, 23.839], [4.493, 6.443, 24.206], [4.657, -0.125, 20.688], [9.747, 2.484, 23.841], [6.18, 5.642, 18.008], [4.497, 5.068, 22.738], [7.998, 3.634, 24.269], [7.999, 6.442, 24.209], [4.498, 1.194, 24.216], [9.27, 7.842, 20.573], [2.746, 3.952, 22.45], [6.47, 0.601, 19.024], [9.662, 0.883, 15.334], [9.747, 3.948, 22.446], [6.247, 2.483, 23.842], [9.747, 7.732, 23.84], [5.1, 2.484, 17.024], [0.996, 6.442, 24.213], [4.498, -0.179, 22.743], [2.741, 6.479, 22.255], [4.404, 4.91, 20.639], [0.997, 1.193, 24.214], [9.531, 7.189, 18.719], [5.904, 9.061, 19.676], [8.596, 0.652, 18.806], [2.748, 1.231, 22.261], [1.514, -0.015, 15.324], [6.618, 3.685, 17.335], [2.746, 2.485, 23.843], [1.1, 5.821, 16.118], [10.585, 0.433, 18.362], [10.007, 9.29, 15.721], [6.248, 3.951, 22.451], [6.247, 6.476, 22.257], [5.519, 1.808, 20.23], [10.158, 5.765, 14.029], [6.719, 3.004, 15.066], [6.32, 3.5, 19.381], [7.998, -0.182, 22.741], [0.996, 5.07, 22.739], [8.171, 5.135, 20.585], [0.956, 8.474, 17.037], [7.996, 1.192, 24.211], [0.998, -0.179, 22.742], [8.279, 9.736, 20.397], [7.999, 5.068, 22.739], [9.75, 6.476, 22.257], [6.246, 7.733, 23.839], [2.748, 9.204, 22.452], [6.852, 0.72, 15.877], [3.762, 3.894, 15.065], [9.23, 7.409, 16.188], [2.858, 9.5, 18.686], [2.438, 5.207, 13.224], [0.673, 6.787, 17.791], [7.212, 7.476, 19.73], [8.035, 9.433, 14.563], [5.678, 8.745, 17.744], [8.293, 9.801, 17.181], [7.935, 2.117, 17.328], [3.11, 7.701, 15.185], [1.174, 2.697, 15.602], [5.066, 4.945, 13.042], [3.285, 9.414, 16.483], [1.724, 0.855, 19.114], [6.871, 3.371, 13.086], [6.087, 7.17, 15.272], [1.498, -0.207, 20.632], [2.683, 1.113, 17.416], [5.605, 7.174, 13.457], [4.568, 7.652, 20.198], [8.852, 2.279, 19.867], [7.427, 7.416, 17.15], [9.881, 4.309, 15.868]]}, "run_times": ["melt and quench of 2 cells with the learned potential PET-MAD, 64 runs (169 atoms): 2,095 to 5,695 s each on 4 vCPUs (AMD EPYC, Intel Xeon).", "r²SCAN relaxation, 127 runs (169 atoms): 546 to 6,864 s each on 16 vCPUs (AMD EPYC, Intel Xeon).", "HSE06 single point, 4 runs (169 atoms): 672 to 1,962 s each on 16 vCPUs (AMD EPYC, Intel Xeon).", "r²SCAN relaxation, with no result as it passed its time limit: 21,604 s on 16 vCPUs (Intel Xeon)."]}